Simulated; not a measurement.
{"formula": "La3LuCu2O8", "space_group": "P4mm", "property": "relaxed structure and formation energy", "method": {"name": "r²SCAN+U (U = 3 eV on Cu)", "program": "dft", "known_error": "On oxides, oxysalts and halides of mono- and divalent Cu in our tests, each left out of the fit of its elements' energies, it missed measured formation enthalpies by 0.02 eV per atom on average. Its competing phases and elements may have used any of our builds. Put on one zero, their energies agreed within 0.13 meV per atom in nine of ten, but about one magnetic run in fifty ended in another state."}, "notes": ["A learned potential took the relaxation's first steps, and DFT finished it. No distortion of lower symmetry was looked for, except any that an order of spins or orbitals brings, so the crystal may be unstable against one.", "The hull is built from a list of measured and predicted phases of these elements, in the same method. Most of those were relaxed by a learned potential and then loosely by DFT, which in a few left the potential's cell as it was.", "The energies of the metals with a U, and of O₂, F₂ and Cl₂, each have a shift that is fitted to measured formation enthalpies.", "A label such as La1 counts that element's sites, in the structure's order.", "The formation energy is relative to double hcp La, hcp Lu (ferromagnetic in r²SCAN, unlike the real metal; the moments lower that metal by about 25 meV per Lu atom), Cu's fitted energy and O₂'s fitted energy.", "Our list of phases has no other structure of this formula, so none was compared.", "Its gap is called direct or indirect in the zone of the magnetic cell, which is twice as large as the crystal's primitive cell and folds its bands.", "In our tests on ten oxides and oxychlorides of divalent Cu, the gap in r²SCAN with a U missed measured ones by 0.4 eV on average, and was from 1.0 too narrow to 0.4 too wide.", "r²SCAN+U can choose the wrong magnetic order, or give one to a crystal that really has none."], "caution": "Some of these results are doubtful; see the notes after them.", "values": {"formation_energy_eV_per_atom": -2.936, "energy_above_hull_meV_per_atom": 37, "band_gap_eV": 0.63, "gap_is_direct": false, "least_direct_gap_eV": 0.93, "density_g_per_cm3": 7.33, "volume_Å3_per_atom": 13.69, "magnetic_order": "antiferromagnetic", "kind_of_order_is_decided_in_this_method": true, "net_moment_μB_per_formula_unit": 0.0, "dimensions_of_bonding": 3, "is_polar": true, "nearest_neighbours_Å": {"Cu–O": 1.97, "Lu–O": 2.24, "La–O": 2.36}, "neighbours": {"La1, La2 and La3": "8 O (4 at 2.36 to 2.37 and 4 at 2.72 to 2.73 Å) [LaO₈ cube]", "Lu": "8 O (4 at 2.24 and 4 at 2.61 Å) [LuO₈ cube]", "Cu1 and Cu2": "4 O at 1.97 Å [CuO₄ square]", "O1": "2 Cu at 1.97 Å (180° apart) and 4 La (2 at 2.72 and 2 at 2.73 Å)", "O2": "4 La (2 at 2.36 and 2 at 2.37 Å)", "O3": "2 Cu at 1.97 Å (177° apart), 2 Lu at 2.61 Å and 2 La at 2.72 Å", "O4": "2 Lu at 2.24 Å and 2 La at 2.37 Å"}, "shortest_distances_of_other_pairs_Å": {"Lu–Cu": 3.24, "La–Cu": 3.36, "La–Lu": 3.58, "La–La": 3.76, "Lu–Lu": 3.95, "Cu–Cu": 3.95}, "lowest_mixture_of_other_formulas": [{"formula": "La2CuO4", "space_group": "I4/mmm", "share_of_atoms": 0.75, "formation_energy_eV_per_atom": -2.946, "structure_is_from": "the Materials Project"}, {"formula": "Lu2O3", "space_group": "Ia-3", "share_of_atoms": 0.179, "formation_energy_eV_per_atom": -3.949, "structure_is_from": "the Materials Project"}, {"formula": "CuO", "space_group": "C2/c", "share_of_atoms": 0.071, "formation_energy_eV_per_atom": -0.813, "structure_is_from": "the Materials Project"}], "energy_above_that_mixture_meV_per_atom": 37}, "structure": {"cell": {"a": 3.946, "c": 12.315}, "sites": [["La", "1a", 0, 0, 0], ["La", "1a", 0, 0, 0.3051], ["La", "1b", 0.5, 0.5, 0.5159], ["Lu", "1b", 0.5, 0.5, 0.8068], ["Cu", "1a", 0, 0, 0.6723], ["Cu", "1b", 0.5, 0.5, 0.1521], ["O", "2c", 0.5, 0, 0.1515], ["O", "2c", 0.5, 0, 0.4098], ["O", "2c", 0.5, 0, 0.6684], ["O", "2c", 0.5, 0, 0.8938]], "relaxed_in": "r²SCAN+U (U = 3 eV on Cu)", "before_relaxation": {"source": "a guess, made by putting other elements into another crystal's structure, and relaxing or resizing it with learned potentials", "space_group": "P4mm", "cell": {"a": 3.925, "c": 12.313}, "sites": [["La", "1a", 0, 0, 0], ["La", "1a", 0, 0, 0.3032], ["La", "1b", 0.5, 0.5, 0.5151], ["Lu", "1b", 0.5, 0.5, 0.8058], ["Cu", "1a", 0, 0, 0.6712], ["Cu", "1b", 0.5, 0.5, 0.1513], ["O", "2c", 0.5, 0, 0.1507], ["O", "2c", 0.5, 0, 0.4093], ["O", "2c", 0.5, 0, 0.668], ["O", "2c", 0.5, 0, 0.8932]]}}, "notes_on_the_results": {"notes": ["Through its 8 O, La1 shares a face with 1 La, edges with 4 La, 4 Lu and 4 Cu, and corners with 4 La. Through its 8 O, La2 shares a face with 1 La, edges with 8 La and 4 Cu, and corners with 4 La. Through its 8 O, La3 shares a face with 1 Lu, edges with 8 La and 4 Cu, and corners with 4 Lu. Through its 8 O, Lu shares a face with 1 La, edges with 4 La, 4 Lu and 4 Cu, and corners with 4 La. Through its 4 O, Cu1 shares edges with 4 La and 4 Lu, and corners with 4 Cu (Cu–O–Cu 177°). Through its 4 O, Cu2 shares edges with 8 La, and corners with 4 Cu (Cu–O–Cu 180°).", "The relaxed crystal is itself among the listed phases, one built by analogy with a form of La₃NdCu₂O₈.", "Occupations of the d shells' natural orbitals, out of 1 for each spin, with U = 3 eV on Cu: Cu1, majority 1.00 × 3, 0.98, 0.97 and minority 1.00 × 3, 0.97, 0.45; Cu2, majority 1.00 × 3, 0.97 × 2 and minority 1.00 × 3, 0.97, 0.46.", "The electrons with a U may settle in several states, and this is the lowest that a search found in this cell."]}, "run_times": {"relaxation_and_ground_state": ["The learned potential PET-MAD, first guess at the structure, which DFT may not use (14 atoms): 11 s on 4 vCPUs (Intel Xeon).", "r²SCAN+U single point, 7 runs: from 32 s (14 atoms, 50 k-points, spin-polarised) to 74 s (28 atoms, 16 k-points, spin-polarised, light settings) on 4 vCPUs (Intel Xeon), summing to 5.5 min.", "r²SCAN+U single point, 7 runs (spin-polarised): from 29 s (28 atoms, 72 k-points, light settings) to 80 s (56 atoms, 36 k-points, light settings) on 16 vCPUs (Intel Xeon), summing to 5.9 min.", "r²SCAN+U search for the lowest filling of the orbitals, 2 runs (spin-polarised, light settings): 67 s (28 atoms, 8 k-points) and 3.1 min (14 atoms, 16 k-points) on 4 vCPUs (Intel Xeon).", "r²SCAN+U relaxation, 2 runs (spin-polarised): 58 s (28 atoms, 64 k-points, 5 steps) and 70 s (14 atoms, 196 k-points, 6 steps) on 16 vCPUs (Intel Xeon).", "r²SCAN+U single point with band energies, 3 runs (28 atoms, 100 k-points, spin-polarised): from 87 s (bands at 20 k-points) to 1.9 min (bands at 96 k-points) on 16 vCPUs (Intel Xeon), summing to 4.9 min.", "Together these used 4.1 vCPU-hours."]}}